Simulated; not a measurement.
{"formula": "TiPd3Al", "space_group": "Cmcm", "property": "electric field gradients and quadrupole couplings", "method": {"name": "r²SCAN", "program": "our DFT code", "known_error": "In our tests on 74 crystals, 83 quadrupole couplings of various elements lay typically 10% from the measured ones, and within 25% four times in five, though small ones can be far off."}, "notes": ["The gradients are for atoms at rest. Vzz is the tensor's principal value of largest size. A coupling is the size of eQVzz/h, for the isotope's tabulated quadrupole moment Q (Stone, IAEA, INDC(NDS)-0833, 2021). A site's number counts its element's sites in the structure's order."], "caution": "Some of these results are doubtful; see the notes after them.", "values": {"sites": {"Ti": {"Vzz_1e21_V_per_m2": 1.3, "asymmetry": 0.01, "isotope": "49Ti", "quadrupole_coupling_size_MHz": 7.74, "highest_NQR_line_MHz": 1.66}, "Pd1": {"Vzz_1e21_V_per_m2": 7.3, "asymmetry": 0.8, "isotope": "105Pd", "quadrupole_coupling_size_MHz": 116, "highest_NQR_line_MHz": 31.8}, "Pd2": {"Vzz_1e21_V_per_m2": -6.37, "asymmetry": 0.04, "isotope": "105Pd", "quadrupole_coupling_size_MHz": 102, "highest_NQR_line_MHz": 30.5}, "Pd3": {"Vzz_1e21_V_per_m2": 6.92, "asymmetry": 0.91, "isotope": "105Pd", "quadrupole_coupling_size_MHz": 110, "highest_NQR_line_MHz": 29.6}, "Al": {"Vzz_1e21_V_per_m2": 0.73, "asymmetry": 0.25, "Vzz_axis": "along b", "isotope": "27Al", "quadrupole_coupling_size_MHz": 2.59, "highest_NQR_line_MHz": 0.769}}}, "structure": {"cell": {"a": 4.479, "b": 14.829, "c": 4.47}, "sites": [["Ti", "4c", 0, 0.1447, 0.25], ["Pd", "4c", 0, 0.5588, 0.25], ["Pd", "4c", 0, 0.7497, 0.25], ["Pd", "4c", 0, 0.9424, 0.25], ["Al", "4c", 0, 0.3555, 0.25]], "relaxed_in": "r²SCAN", "starting_structure": "a calculated one from the Alexandria database"}, "ground_state": {"method": "r²SCAN", "program": "our DFT code", "energy_above_hull_meV_per_atom": 0, "magnetic_order": "none"}, "notes_on_the_results": {"notes": ["By Löwdin's projections, Al's p orbital along the axis of Vzz holds 0.81 electrons, and the two across it 0.85 each on average. These counts move charge from anions to cations, so they compare only between sites with like neighbours, and to about 0.03 electron. In our tests an imbalance of under 0.2 electron followed the gradient poorly.", "The gradient at Pd1, Pd2 and Pd3 is what is left of large parts that cancel. In our repeats of gradients over 0.3 × 10²¹ V/m² that passed our other checks, our DFT code's and VASP's sizes differed by over a quarter at 3 of 36 sites of Pd and 12 of 55 of Pt.", "At Ti, Pd1, Pd2 and Pd3, a coarser mesh of k-points may change the gradient by up to a quarter, or by 0.04 × 10²¹ V/m² where it is small.", "Where the asymmetry is near 1, Vzz's sign and axis say little.", "The remaining notes are on the crystal's structure and ground state.", "The crystal's relaxation began in space group C2/c with 10 atoms in the primitive cell, and ended within 0.03 Å of the higher symmetry of space group Cmcm."]}, "run_times": {"this_property": ["Our DFT code, r²SCAN single point with electric field gradients, 2 runs (10 atoms): 20 s (1,344 k-points) and 35 s (2,646 k-points) on 16 vCPUs (AMD EPYC).", "Our DFT code, r²SCAN single point (10 atoms, 576 k-points): 19 s on 16 vCPUs (AMD EPYC).", "Together these used 20 vCPU-minutes."]}}